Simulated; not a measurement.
{"formula": "K3B6O10Cl", "space_group": "R3m", "property": "infrared spectrum", "method": {"name": "r²SCAN, from the harmonic vibrations at Γ and the Born charges", "program": "dft", "known_error": "In our tests of r²SCAN on 200 measured infrared and Raman lines of 41 crystals, half of the frequencies were within 1.6% and nine in ten within 7%, soft ones worst, but no intensity was compared with a measurement."}, "notes": ["By symmetry, the optical modes are 12A1 + 19E, seen in both Raman and infrared spectra; and 7A2, seen in neither.", "Only a few kinds of bond are examined in naming a mode's motion, so it may also stretch others.", "The lines are at their harmonic, transverse frequencies. Stability away from Γ wasn't calculated. Intensities are areas, averaged over directions and for a mole of the formula as it's written. A relative one has the largest as 100, and is null where symmetry forbids the line. Brackets give the direction of the field that is absorbed. Only the main shares of the kinetic energy are given.", "The remaining notes are on the crystal's structure and ground state.", "The gap in r²SCAN is typically 20 to 30% too narrow, by our tests."], "values": {"infrared_active_lines": 31, "strongest_line_cm-1": 1329, "its_intensity_km_per_mol": 4253, "total_intensity_km_per_mol": 15880, "highest_polar_longitudinal_frequency_cm-1": 1439, "lines": [{"frequency_cm-1": 65, "symmetry": "A1 (∥ c)", "relative_intensity": 0, "raman_active": true, "kinetic_energy": "K 67%, Cl 18%"}, {"frequency_cm-1": 81, "symmetry": "E (⊥ c)", "relative_intensity": 0, "raman_active": true, "kinetic_energy": "K 45%, Cl 33%, O 16%"}, {"frequency_cm-1": 98, "symmetry": "A2", "relative_intensity": null, "raman_active": false, "kinetic_energy": "O 80%"}, {"frequency_cm-1": 100, "symmetry": "A1 (∥ c)", "relative_intensity": 1, "raman_active": true, "kinetic_energy": "Cl 73%, K 26%"}, {"frequency_cm-1": 105, "symmetry": "E (⊥ c)", "relative_intensity": 3, "raman_active": true, "kinetic_energy": "Cl 57%, K 38%"}, {"frequency_cm-1": 116, "symmetry": "E (⊥ c)", "relative_intensity": 0, "raman_active": true, "kinetic_energy": "O 66%, K 25%"}, {"frequency_cm-1": 132, "symmetry": "E (⊥ c)", "relative_intensity": 0, "raman_active": true, "kinetic_energy": "K 79%, O 19%"}, {"frequency_cm-1": 156, "symmetry": "A1 (∥ c)", "relative_intensity": 3, "raman_active": true, "kinetic_energy": "K 75%, O 18%"}, {"frequency_cm-1": 160, "symmetry": "A2", "relative_intensity": null, "raman_active": false, "kinetic_energy": "K 83%, O 16%"}, {"frequency_cm-1": 174, "symmetry": "E (⊥ c)", "relative_intensity": 5, "raman_active": true, "kinetic_energy": "K 75%, O 19%"}, {"frequency_cm-1": 245, "symmetry": "E (⊥ c)", "relative_intensity": 0, "raman_active": true, "kinetic_energy": "O 85%"}, {"frequency_cm-1": 310, "symmetry": "A1 (∥ c)", "relative_intensity": 0, "raman_active": true, "kinetic_energy": "O 85%"}, {"frequency_cm-1": 315, "symmetry": "A2", "relative_intensity": null, "raman_active": false, "kinetic_energy": "O 81%, B 15%"}, {"frequency_cm-1": 349, "symmetry": "E (⊥ c)", "relative_intensity": 1, "raman_active": true, "kinetic_energy": "O 86%"}, {"frequency_cm-1": 394, "symmetry": "E (⊥ c)", "relative_intensity": 0, "raman_active": true, "kinetic_energy": "O 88%"}, {"frequency_cm-1": 426, "symmetry": "A2", "relative_intensity": null, "raman_active": false, "kinetic_energy": "O 98%"}, {"frequency_cm-1": 486, "symmetry": "A1 (∥ c)", "relative_intensity": 0, "raman_active": true, "kinetic_energy": "O 91%"}, {"frequency_cm-1": 494, "symmetry": "E (⊥ c)", "relative_intensity": 1, "raman_active": true, "kinetic_energy": "O 69%, B 31%"}, {"frequency_cm-1": 558, "symmetry": "A2", "relative_intensity": null, "raman_active": false, "kinetic_energy": "O 65%, B 35%"}, {"frequency_cm-1": 572, "symmetry": "A1 (∥ c)", "relative_intensity": 0, "raman_active": true, "kinetic_energy": "O 85%, B 15%"}, {"frequency_cm-1": 599, "symmetry": "E (⊥ c)", "relative_intensity": 3, "raman_active": true, "kinetic_energy": "O 70%, B 30%"}, {"frequency_cm-1": 633, "symmetry": "A1 (∥ c)", "relative_intensity": 4, "raman_active": true, "kinetic_energy": "O 73%, B 27%"}, {"frequency_cm-1": 685, "symmetry": "E (⊥ c)", "relative_intensity": 6, "raman_active": true, "kinetic_energy": "O 53%, B 47%"}, {"frequency_cm-1": 719, "symmetry": "A1 (∥ c)", "relative_intensity": 0, "raman_active": true, "kinetic_energy": "B 76%, O 24%"}, {"frequency_cm-1": 734, "symmetry": "E (⊥ c)", "relative_intensity": 12, "raman_active": true, "kinetic_energy": "B 71%, O 29%"}, {"frequency_cm-1": 806, "symmetry": "E (⊥ c)", "relative_intensity": 0, "raman_active": true, "kinetic_energy": "O 91%", "motion": "stretches B–O"}, {"frequency_cm-1": 830, "symmetry": "E (⊥ c)", "relative_intensity": 16, "raman_active": true, "kinetic_energy": "O 60%, B 40%", "motion": "stretches B–O"}, {"frequency_cm-1": 868, "symmetry": "E (⊥ c)", "relative_intensity": 40, "raman_active": true, "kinetic_energy": "O 54%, B 46%", "motion": "stretches B–O"}, {"frequency_cm-1": 960, "symmetry": "A1 (∥ c)", "relative_intensity": 75, "raman_active": true, "kinetic_energy": "B 73%, O 27%", "motion": "stretches B–O"}, {"frequency_cm-1": 976, "symmetry": "A2", "relative_intensity": null, "raman_active": false, "kinetic_energy": "B 65%, O 35%", "motion": "stretches B–O"}, {"frequency_cm-1": 998, "symmetry": "E (⊥ c)", "relative_intensity": 60, "raman_active": true, "kinetic_energy": "B 66%, O 34%", "motion": "stretches B–O"}, {"frequency_cm-1": 1008, "symmetry": "A1 (∥ c)", "relative_intensity": 0, "raman_active": true, "kinetic_energy": "O 56%, B 44%"}, {"frequency_cm-1": 1162, "symmetry": "A1 (∥ c)", "relative_intensity": 1, "raman_active": true, "kinetic_energy": "O 66%, B 34%", "motion": "stretches B–O"}, {"frequency_cm-1": 1183, "symmetry": "E (⊥ c)", "relative_intensity": 25, "raman_active": true, "kinetic_energy": "O 57%, B 43%", "motion": "stretches B–O"}, {"frequency_cm-1": 1329, "symmetry": "E (⊥ c)", "relative_intensity": 100, "raman_active": true, "kinetic_energy": "B 77%, O 23%", "motion": "stretches B–O"}, {"frequency_cm-1": 1333, "symmetry": "A1 (∥ c)", "relative_intensity": 13, "raman_active": true, "kinetic_energy": "B 77%, O 23%", "motion": "stretches B–O"}, {"frequency_cm-1": 1339, "symmetry": "A2", "relative_intensity": null, "raman_active": false, "kinetic_energy": "B 76%, O 24%", "motion": "stretches B–O"}, {"frequency_cm-1": 1434, "symmetry": "E (⊥ c)", "relative_intensity": 2, "raman_active": true, "kinetic_energy": "B 65%, O 34%", "motion": "stretches B–O"}]}, "structure": {"cell": {"a": 10.073, "c": 8.86}, "sites": [["K", "9b", 0.1538, 0.8462, 0], ["B", "9b", 0.1506, 0.8494, 0.5538], ["B", "9b", 0.246, 0.754, 0.3354], ["O", "3a", 0, 0, 0.6601], ["O", "9b", 0.2228, 0.7772, 0.4925], ["O", "18c", 0.0994, 0.4319, 0.257], ["Cl", "3a", 0, 0, 0.2098]], "relaxed_in": "r²SCAN", "starting_structure": "a measured one from the Crystallography Open Database"}, "ground_state": {"method": "r²SCAN", "program": "dft", "energy_above_hull_meV_per_atom": 0, "magnetic_order": "none"}, "notes_on_the_results": {"notes": ["The Born charges, as means over directions and each element's atoms, are 1.17 for K, 2.31 for B, −1.62 for O and −1.13 for Cl. A line's dipole needn't follow from the mean Born charges, since their principal values run from 0.69 to 3.08 for B and from −2.90 to −0.88 for O."]}, "run_times": {"this_property": ["r²SCAN DFPT Γ-point phonons, permittivity and Born charges with their ground state (20 atoms, 54 k-points, further k-points of its own for the field's response): 49 s on 16 vCPUs (AMD EPYC)."]}}